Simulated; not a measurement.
{"formula": "RhCuZn3", "space_group": "Cmcm", "property": "Bader charges", "method": {"name": "r²SCAN, with Bader's analysis of the density", "program": "our DFT code", "known_error": "In our tests on over 100 crystals, our DFT code's and VASP's mean charges of an element differed by 0.01 e in the median, and by about 0.3 e at most, in perchlorates, where our DFT code's match a calculation with all the electrons."}, "notes": ["Sites are numbered by element in the order of the structure's list, and are given only where an element's atoms differ by 0.05 e or more.", "A Bader charge is not an oxidation state: in a salt it's usually smaller, and in an alloy it also counts how the atoms share the space.", "Our own script averages the atoms' charges, and gives any maximum of the density on a bond between two like atoms of a non-metal or metalloid to those atoms.", "Electrons between the atoms, as in an electride, count as an atom's unless the density has a maximum there."], "values": {"mean_charges_e": {"Rh": -0.67, "Cu": 0.0, "Zn": 0.22}, "charges_of_unlike_sites_e": {"Zn1": 0.14, "Zn2": 0.32, "Zn3": 0.2}, "mean_basin_volumes_Å3": {"Rh": 16.9, "Cu": 12.0, "Zn": 12.4}}, "structure": {"cell": {"a": 3.868, "b": 17.727, "c": 3.849}, "sites": [["Rh", "4c", 0, 0.1505, 0.25], ["Cu", "4c", 0, 0.3461, 0.25], ["Zn", "4c", 0, 0.5556, 0.25], ["Zn", "4c", 0, 0.7504, 0.25], ["Zn", "4c", 0, 0.9467, 0.25]], "relaxed_in": "r²SCAN", "starting_structure": "a calculated one from the Alexandria database"}, "ground_state": {"method": "r²SCAN", "program": "our DFT code", "energy_above_hull_meV_per_atom": 62, "magnetic_order": "none"}, "run_times": {"this_property": ["Our DFT code, r²SCAN single point with Bader charges (10 atoms, 720 k-points): 56 s on 4 vCPUs (AMD EPYC)."]}}